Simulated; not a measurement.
{"material": "amorphous Ge₁₄Si₆Te₆₁Se₁₉", "family": "selector and phase-change alloys", "design": {"base": "Te", "second": "Si", "second_percent": 6, "third": "Se", "third_percent": 19, "fourth": "Ge", "fourth_percent": 14}, "nominal_atomic_percent": {"Ge": 14.0, "Se": 19.0, "Si": 6.0, "Te": 61.0}, "method": "One cell of this glass, which learned potentials quenched from the melt and DFT then relaxed. One cell's values scatter about the glass's. The melts were cooled under a load, which was chosen to bring six trial glasses near their measured densities. So fast a quench leaves more disorder than a real glass has, and the composition may really crystallise or unmix. VASP then calculated the cells in r²SCAN+rVV10 at one k-point, without spin. A cell counts as relaxed if no force is over 0.15 eV/Å. A learned potential proposes how the ions follow a strain or a field, and directions in which it slides are pinned. That can leave one cell's modulus a fifth too high. The moduli are Voigt's averages, an upper bound. Neighbours are counted within 0.4 Å of the sum of their covalent radii but not across four-membered rings, and their means are over the atoms. The mean bond length averages each kind of bond's median. The formation energy is from the elements' crystals and molecules, whose runs had their own cutoff and k-meshes, with no correction. The electrons' responses are plain r²SCAN's. The spectrum is of independent electrons on a finer mesh, with the empty bands raised by HSE06's shift. Tauc's line is fitted where α is 100,000 to 400,000 per cm. The index is at 1550 nm, from that spectrum alone. The index leaves out the defects' absorption, below the Tauc gap or under 0.25 eV in r²SCAN. A nearly gapless cell's index can be a fifth from the others'.", "check_against_measurements": {"summary": "Against measurements on chalcogenide films and glasses, this method's mean error, and its root-mean-square error in a change, were: density 3% low and 4% (32 cases, and 1 with no value); Young's modulus 14% low and 20% (32 cases); index 7% high and 11% (18 cases); dielectric constant κ 4% high and 24% (8 cases, and 2 with no value); Tauc gap 22% low and 29% (27 cases). Over amorphous materials of all sorts, they were 1% high and 2% for 50 bond lengths, and 1% high and 13% for 53 coordination numbers. Between like materials the Tauc gap did no better than predicting no change. There were too few cases to judge dielectric constant κ. No formation energy or thermal conductivity was compared.", "properties": {"density": {"bar": "met", "least_change_taken_as_resolved": "10%"}, "Young's modulus": {"bar": "missed, with an error in a change of 20%, against a bar of 13% and 44% for predicting no change", "least_change_taken_as_resolved": "22%"}, "refractive index": {"bar": "missed, with an error in a change of 11%, against a bar of 3.5% and 22% for predicting no change", "least_change_taken_as_resolved": "13%"}, "mean bond length": {"bar": "missed, with an error in a change of 2.7% among films, against a bar of 2% and 22% for predicting no change", "least_change_taken_as_resolved": "4%"}, "mean coordination number": {"bar": "missed, with an error in a change of 13% (15% among films), against a bar of 10% and 69% for predicting no change", "least_change_taken_as_resolved": "17%"}}, "failed": {"Tauc gap, between like materials": "an error in a change of 29%, against a bar of 9% and 24% for predicting no change"}}, "atoms_in_the_cell": {"Ge": 14, "Se": 19, "Si": 6, "Te": 61}, "density_g_per_cm3": 5.063, "youngs_modulus_gpa": 15.929, "mean_coordination": 2.46, "mean_bond_length_angstrom": 2.609, "formation_energy_ev_per_atom": -0.02, "bulk_modulus_gpa": 13.737, "shear_modulus_gpa": 6.095, "failures": [], "structure_from_the_learned_potential": {"cubic_cell_side_angstrom": 15.008, "positions_angstrom": {"Ge": [[9.203, 4.445, 13.97], [12.703, 14.26, 3.949], [5.571, 5.906, 0.56], [7.209, 8.393, 8.09], [2.026, 11.503, 4.516], [2.811, 0.407, 3.108], [9.862, 13.934, 6.607], [11.179, 2.221, 1.986], [13.877, 10.579, 5.686], [7.495, 3.453, 2.751], [11.087, 5.03, 9.725], [3.476, 2.214, 7.104], [14.298, 2.482, 4.416], [5.322, 2.243, 0.827]], "Se": [[9.916, 7.075, 9.32], [2.948, 13.386, 9.164], [2.735, 9.282, 14.616], [13.747, 12.443, 13.612], [3.897, 6.77, 2.019], [0.709, 11.859, 6.484], [12.309, 3.559, 3.759], [14.885, 11.856, 9.93], [14.084, 0.367, 5.546], [2.16, 12.709, 12.878], [2.567, 2.612, 9.274], [10.281, 10.997, 13.196], [3.222, 10.041, 10.878], [5.785, 2.014, 7.372], [5.54, 11.195, 13.793], [0.119, 9.227, 12.258], [5.124, 3.299, 2.971], [1.827, 9.272, 3.796], [6.065, 7.596, 13.957]], "Si": [[2.04, 11.985, 10.69], [3.403, 10.785, 13.039], [8.557, 6.956, 11.173], [11.5, 12.884, 13.627], [4.996, 9.309, 15.006], [13.816, 11.01, 11.796]], "Te": [[5.712, 9.309, 2.409], [11.924, 10.434, 7.426], [7.972, 5.743, 1.607], [6.435, 14.868, 3.556], [6.653, 4.546, 6.343], [10.228, 0.03, 4.272], [10.939, 14.612, 11.849], [13.706, 7.686, 9.429], [10.685, 13.539, 0.887], [8.899, 0.668, 8.306], [5.388, 13.269, 9.971], [9.626, 3.41, 11.152], [4.736, 14.763, 12.307], [8.181, 12.082, 5.946], [1.76, 5.791, 11.15], [0.154, 1.797, 8.956], [1.054, 3.128, 13.46], [13.404, 8.086, 13.834], [7.067, 8.949, 10.966], [4.52, 6.781, 11.081], [3.688, 0.344, 0.352], [2.112, 4.83, 2.083], [4.798, 3.98, 14.01], [11.527, 1.449, 8.598], [13.339, 5.392, 11.021], [0.551, 5.461, 14.89], [0.218, 4.185, 6.208], [0.634, 1.981, 2.236], [8.17, 10.877, 8.452], [11.654, 3.958, 7.397], [13.467, 2.135, 12.925], [1.476, 13.121, 2.567], [2.44, 0.02, 6.046], [12.121, 13.204, 7.672], [4.652, 8.768, 7.19], [1.389, 6.96, 8.639], [2.865, 4.22, 5.503], [12.844, 11.658, 3.507], [12.41, 7.163, 6.938], [4.563, 11.429, 5.257], [5.177, 14.028, 6.082], [14.773, 8.16, 5.243], [10.018, 6.61, 4.7], [8.692, 3.224, 5.027], [8.329, 13.819, 12.37], [5.784, 13.181, 1.54], [7.443, 7.339, 5.385], [13.078, 0.205, 1.439], [7.901, 1.593, 0.977], [10.625, 9.314, 4.191], [7.009, 1.266, 12.334], [9.949, 6.949, 13.245], [12.326, 6.995, 1.576], [7.749, 11.145, 2.036], [10.406, 9.012, 1.459], [11.477, 10.456, 10.967], [14.591, 8.579, 1.314], [4.38, 6.208, 8.329], [11.676, 3.928, 14.98], [7.186, 4.829, 10.936], [14.728, 0.256, 11.182]]}}, "structure_relaxed_by_dft": {"cubic_cell_side_angstrom": 15.087, "positions_angstrom": {"Ge": [[9.053, 4.432, 14.111], [12.837, 14.316, 3.978], [5.649, 6.012, 0.548], [6.901, 8.914, 7.978], [2.038, 11.704, 4.505], [2.74, 0.621, 3.145], [10.01, 13.946, 6.599], [11.205, 2.236, 2.047], [14.08, 10.563, 5.645], [7.599, 3.525, 2.769], [11.088, 4.773, 9.616], [3.582, 2.169, 7.191], [14.37, 2.496, 4.458], [5.383, 2.308, 0.835]], "Se": [[9.976, 6.851, 9.157], [2.8, 13.613, 9.314], [2.79, 9.298, 14.625], [13.721, 12.366, 13.797], [4.075, 6.878, 2.137], [0.774, 11.88, 6.53], [12.431, 3.635, 3.738], [14.845, 12.067, 10.094], [14.199, 0.374, 5.566], [2.152, 12.765, 13.015], [2.704, 2.582, 9.355], [10.221, 11.04, 13.27], [3.112, 10.154, 10.888], [5.911, 2.05, 7.626], [5.582, 11.199, 13.685], [0.014, 9.208, 12.258], [5.229, 3.398, 2.984], [1.909, 9.517, 3.63], [6.156, 7.647, 13.954]], "Si": [[1.949, 12.118, 10.801], [3.398, 10.834, 13.055], [8.6, 6.701, 10.988], [11.486, 12.88, 13.807], [5.062, 9.367, 14.966], [13.822, 11.047, 11.909]], "Te": [[5.863, 9.419, 2.265], [12.111, 10.243, 7.347], [8.113, 5.771, 1.486], [6.596, 14.977, 3.447], [6.697, 4.346, 6.595], [10.381, 0.07, 4.331], [11.002, 14.691, 12.114], [13.67, 7.56, 9.476], [10.773, 13.514, 1.038], [9.082, 0.466, 8.448], [5.232, 13.398, 10.048], [9.548, 3.207, 11.069], [4.782, 14.764, 12.493], [8.196, 12.206, 5.854], [1.597, 5.647, 11.151], [0.265, 1.863, 9.062], [1.341, 3.409, 13.68], [13.399, 8.104, 13.91], [6.99, 8.634, 10.637], [4.235, 6.703, 11.211], [3.697, 0.4, 0.5], [2.186, 5.016, 2.226], [4.869, 4.088, 14.089], [11.681, 1.254, 8.858], [13.316, 5.146, 10.969], [0.668, 5.763, 0.018], [0.299, 4.13, 6.293], [0.557, 2.16, 2.203], [8.206, 11.11, 8.396], [11.728, 3.572, 7.364], [13.827, 2.39, 13.088], [1.437, 13.365, 2.618], [2.659, 15.035, 6.139], [12.231, 13.041, 7.593], [4.317, 8.982, 7.37], [1.272, 7.012, 8.682], [2.95, 4.152, 5.576], [13.0, 11.691, 3.498], [12.836, 7.118, 6.84], [4.586, 11.51, 5.182], [5.347, 14.045, 6.059], [0.051, 8.195, 5.235], [9.764, 6.945, 5.03], [8.765, 3.319, 5.095], [8.358, 13.914, 12.527], [5.875, 13.312, 1.421], [7.207, 7.581, 5.684], [13.155, 0.256, 1.48], [7.971, 1.592, 1.009], [10.737, 9.467, 4.251], [7.015, 1.279, 12.499], [9.854, 6.888, 13.139], [12.374, 7.01, 1.579], [7.89, 11.284, 1.695], [10.468, 9.032, 1.526], [11.468, 10.532, 11.079], [14.641, 8.658, 1.272], [4.31, 6.349, 8.419], [11.539, 4.04, 0.083], [7.179, 4.645, 10.798], [14.873, 0.433, 11.381]]}}, "run_times": ["melt and quench on a learned NEP in LAMMPS, and an anneal on PET-MAD-S 1.6, 6 runs (100 atoms): 880 to 947 s each on 4 vCPUs (AMD EPYC).", "r²SCAN+rVV10 relaxation in VASP, 6 runs (100 atoms): 1,023 to 2,242 s each on 16 vCPUs (AMD EPYC, Intel Xeon).", "r²SCAN response to a field in VASP, with no result, 3 runs: 132 to 11,059 s each on 16 vCPUs (AMD EPYC, Intel Xeon).", "r²SCAN+rVV10 elastic constants in VASP, 6 runs (100 atoms): 1,090 to 1,569 s each on 16 vCPUs (AMD EPYC, Intel Xeon).", "HSE06 levels in VASP, 4 runs (100 atoms): 172 to 568 s each on 16 vCPUs (AMD EPYC).", "r²SCAN optical spectrum in VASP, 4 runs (100 atoms): 577 to 872 s each on 16 vCPUs (AMD EPYC, Intel Xeon).", "r²SCAN response to a field in VASP (100 atoms): 2,396 s on 16 vCPUs (Intel Xeon).", "r²SCAN+rVV10 force constants in VASP (100 atoms): 777 s on 16 vCPUs (AMD EPYC)."]}